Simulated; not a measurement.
{"formula": "La3YIn12", "space_group": "P4/mmm", "property": "optical response and colour of a metal", "method": {"name": "r²SCAN", "program": "dft", "known_error": "In our tests on 21 metals, its reflectance near 633 nm missed the measured one by 4 percentage points in the median, but by 19 to 28 in copper, TiN and AuAl₂, and in an earlier test by 38 in VN."}, "notes": ["The spectrum is that of independent particles, without local fields or spin–orbit coupling. The free electrons' damping isn't calculated, but taken as 0.1 eV. The transitions between bands are smeared by 0.1 eV, and their lifetimes, which would smooth peaks and dips, are left out.", "A reflectance is a flat surface's at normal incidence, and the colour is that of its mirror reflection in daylight. They and ε are means over polarisations. The film is free-standing and has that mean ε, and the sunlight is AM1.5G. The sphere is far smaller than the wavelength, and a value for a range is a mean over photon energy.", "r²SCAN misplaces the f levels of La, so the transitions from or to them are unreliable.", "The lowest plasmon is taken as the first energy at which ε₁ rises through zero with an ε₂ under 2, or under 5 if that zero is sharp. The strongest peak of energy loss can lie far higher. Over 8 eV ε₁ often grazes zero, so the plasmon can be many eV wide, and another zero could have counted. Its energy hasn't been tested against measurement."], "values": {"unscreened_plasma_energy_of_free_electrons_eV": 5.45, "least_unscreened_plasma_energy_over_polarisations_eV": 5.35, "polarisation_of_plasmon_and_onset": "none, as they are those of the mean ε", "lowest_plasmon_eV": 11.86, "interband_onset_eV": null, "reflectance_percent": {"450 nm": 69, "550 nm": 74, "633 nm": 74, "650 nm": 74}, "permittivity_at_633_nm": {"ε1": -19, "ε2": 24}, "interband_ε2": {"0.5 eV": 53, "0.75 eV": 26, "1 eV": 43, "1.25 eV": 42, "1.5 eV": 38, "2 eV": 22, "3 eV": 7.5, "5 eV": 8.0}, "plasmonic_quality_−ε1/ε2_at_633_nm": 0.81, "colour_CIELAB": {"L*": 89, "a*": -2, "b*": 4, "C*": 4}, "sunlight_absorbed_by_an_opaque_piece_percent": 28, "daylight_through_a_10_nm_film_percent": 20, "width_of_hyperbolic_range_eV": 0.0, "absorption_of_a_small_sphere_in_water_um2_per_um3": {"400 to 700 nm": 16, "700 to 1350 nm": 3.4}, "mean_interband_ε2_from_800_to_2500_nm": 38}, "structure": {"cell": {"a": 4.738, "c": 18.887}, "sites": [["La", "1a", 0, 0, 0], ["La", "2g", 0, 0, 0.2548], ["Y", "1b", 0, 0, 0.5], ["In", "1c", 0.5, 0.5, 0], ["In", "1d", 0.5, 0.5, 0.5], ["In", "2h", 0.5, 0.5, 0.2515], ["In", "4i", 0, 0.5, 0.1271], ["In", "4i", 0, 0.5, 0.3806]], "relaxed_in": "r²SCAN", "starting_structure": "a calculated one from the Alexandria database"}, "ground_state": {"method": "r²SCAN", "program": "dft", "energy_above_hull_meV_per_atom": 8, "magnetic_order": "none"}, "notes_on_the_results": {"notes": ["The free electrons' plasma energy is 5.45 eV (5.5 across c and 5.3 along c). With the transitions between bands, the lowest plasmon lies at 11.86 eV, where the mean ε₁ rises through zero and ε₂, with the free electrons' part, is 0.18.", "Up to 8 eV, the mean ε₂ of the transitions between bands has local peaks of 44 at 1.1 eV and 9.0 at 4.4 eV. It is already over 1 at 0.3 eV, the lowest energy that is looked at, so no onset is given. A clear window, in which it stays under 1 just above the plasmon, is looked for only where the plasmon lies under 5 eV.", "The absorption of a small sphere of it in water has no strong, clear peak between 0.5 and 5 eV, but rises to 66 μm² per μm³ by 5 eV. The sphere's plasmon needs ε₁ near −3.5 and a small ε₂."]}, "run_times": {"this_property": ["r²SCAN single point with independent-particle optics (16 atoms, 243 k-points, 260 bands, k·p interpolation between the k-points): 73 s on 16 vCPUs (AMD EPYC)."]}}